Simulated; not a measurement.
{"formula": "Ti2PtAl", "space_group": "Immm", "property": "orbital make-up of the electronic states", "method": {"name": "r²SCAN, with Löwdin's projections of the states", "program": "our DFT code", "known_error": "In our tests on 61 crystals, our DFT code and VASP agreed within 0.05 eV on a centre and 1 point on a share nine times in ten, but another choice of orbitals often changes a share by 10 to 60% of itself, and typically moves a centre by 0.1 eV, or by 0.3 for an early metal's d and 0.7 for a metal's p."}, "notes": ["Our DFT code projects the states on free atoms' orbitals, made orthogonal by Löwdin's method, and our own script averages over energy, so counts and shares are approximate.", "A shell's centre is the mean energy of the middle 80% of its filled states, over all its element's atoms, and its marks are the means around their 10% and 90% points. Its count includes its share of the bonds, so a formally empty shell has one too.", "Energies are from the Fermi level, and states are counted down to −12 eV, or −17 for Ti 3d and Al 3p. A shell may have gaps between its marks, so its centre is a mean and needn't be a level. Weight in a distant band can pull a mark far out, and the centre too.", "Densities of states are of both spins, and are converged to about 5%, except beside narrow peaks and in dips. Those at the Fermi level are averaged over about 0.1 eV, so beside a steep edge they take in its tail.", "The rest of the states lies in shells that aren't named, such as most elements' outer s, or in no orbital, as between the atoms. Most metals' empty p shells aren't projected on, so their neighbours' counts and shares take in part of that weight.", "These states are calculated without spin–orbit coupling, which would split Pt 5d.", "The remaining notes are on the crystal's structure and ground state.", "r²SCAN can give a metal moments that are too large, or that the real one lacks, and can choose the wrong order."], "values": {"filled_shells": {"Ti 3d": {"electrons_per_atom": 2.9, "centre_eV": -1.76, "lower_mark_eV": -4.7, "upper_mark_eV": -0.3}, "Pt 5d": {"electrons_per_atom": 8.9, "centre_eV": -4.04, "lower_mark_eV": -5.1, "upper_mark_eV": -2.1}, "Al 3p": {"electrons_per_atom": 2.5, "centre_eV": -3.1, "lower_mark_eV": -6.1, "upper_mark_eV": -0.7}}, "states_at_the_fermi_level_per_eV_per_atom": 0.65, "mean_states_per_eV_per_atom_in_ranges_from_the_fermi_level": {"−1.5 to 0 eV": 0.82, "−0.3 to 0 eV": 0.72, "0 to 0.3 eV": 0.64, "0 to 1.5 eV": 0.71}, "shares_at_the_fermi_level_percent": {"Ti 3d": 67, "Al 3p": 11, "Pt 5d": 11, "the rest": 10}, "states_at_the_fermi_level_per_eV_per_atom_of_its_element": {"Ti 3d": 0.87, "Pt 5d": 0.29, "Al 3p": 0.29}}, "structure": {"cell": {"a": 3.724, "b": 4.057, "c": 8.29}, "sites": [["Ti", "4i", 0, 0, 0.2418], ["Pt", "2b", 0, 0.5, 0.5], ["Al", "2d", 0.5, 0, 0.5]], "relaxed_in": "r²SCAN", "starting_structure": "a calculated one from the Alexandria database"}, "ground_state": {"method": "r²SCAN", "program": "our DFT code", "energy_above_hull_meV_per_atom": 33, "magnetic_order": "antiferromagnetic"}, "notes_on_the_results": {"notes": ["Within 1.5 eV of the Fermi level the density of states, per eV and atom and averaged over about 0.1 eV, is highest (1.08) at +0.60 eV. It stays above half of that from −1.98 to +1.18 eV, which reaches beyond those 1.5 eV. Within 1.5 eV of the Fermi level it is lowest (0.47) at +1.35 eV."]}, "run_times": {"this_property": ["Our DFT code, r²SCAN single point with density of states (8 atoms, 450 k-points, 2,304-point k-mesh for the density of states, spin-polarised): 29 s on 16 vCPUs (AMD EPYC)."]}}